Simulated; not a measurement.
{"formula": "ZrIrZn", "space_group": "Cmcm", "property": "Mössbauer parameters", "of": {"nucleus": "193Ir"}, "method": {"name": "r²SCAN", "program": "dft", "known_error": "These runs use's own PAW data, which differ from the ground state's."}, "notes": ["Spin–orbit coupling is left out, which can move the gradients at and beside Ir. In our tests it moved some heavy elements' by next to nothing, and Bi's in Bi₂Se₃ by over half."], "values": {"sites": {"Ir": {"isomer_shift_mm_per_s": 1.56, "quadrupole_splitting_mm_per_s": 0.36, "Vzz_1e21_V_per_m2": 2.34, "asymmetry": 0.09, "Vzz_axis": "along b (towards a neighbouring Zr)"}}}, "structure": {"cell": {"a": 4.204, "b": 9.321, "c": 5.219}, "sites": [["Zr", "4c", 0, 0.2857, 0.25], ["Ir", "4c", 0, 0.6003, 0.25], ["Zn", "4a", 0, 0, 0]], "relaxed_in": "r²SCAN", "starting_structure": "a calculated one from the Alexandria database"}, "ground_state": {"method": "r²SCAN", "program": "dft", "energy_above_hull_meV_per_atom": 0, "magnetic_order": "none"}, "notes_on_the_results": {"notes": ["The parameters are for atoms at rest. Velocities are for the γ ray of 73 keV. The splitting has the sign of eQVzz, for the ground level's tabulated quadrupole moment Q of +751 mb (Stone, IAEA, INDC(NDS)-0833, 2021).", "By Löwdin's projections in the DFT code, Ir's d orbitals hold 8.18 electrons, and dxy + dx²−y² − (dxz + dyz)/2 − dz² is −0.05, with z along the axis of Vzz. These counts move charge from anions to cations, so they compare only between sites with like neighbours, and to about 0.03 electron. A positive imbalance makes Vzz more positive, but uneven p orbitals, which aren't counted, often outweigh it.", "The isomer shift is against Ir metal, from the density at the nucleus by a straight line that is fitted to the measured shifts of 7 sites. So few sites make the known error itself unsure, and five of them are complex ions, which we calculated in salts of our own choice."]}, "run_times": {"this_property": ["r²SCAN single point with electric field gradients (6 atoms, 3,960 k-points): 48 s on 4 vCPUs (Intel Xeon).", "r²SCAN single point with electric field gradients on a coarser k-mesh as a check (6 atoms, 1,764 k-points): 36 s on 4 vCPUs (Intel Xeon).", "r²SCAN single point (6 atoms, 960 k-points): 26 s on 4 vCPUs (AMD EPYC).", "Together these used 7.3 vCPU-minutes."]}}